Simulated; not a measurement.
{"material": "amorphous Si₇₅Sr₂₅ oxynitride with 67% N", "nominal_atomic_percent": {"N": 38.01, "O": 18.72, "Si": 32.46, "Sr": 10.82}, "how_its_cells_were_made": "The learned potential PET-MAD-S 1.6 cooled 6 melts of about 100 atoms (starting temperature 3800 to 4300 K) at 84 to 95 K/ps, with its pressure corrected to DFT's, to 45% of their starting temperature, and then to 300 K in a few ps. VASP, in r²SCAN+rVV10 without spin, then relaxed each glass's atoms and volume at 0 K. Springs kept the hot anions from pairing. So fast a quench leaves more disorder than a real glass has, and the composition may really crystallise or unmix.", "cell": "Number 3 of 6. One cell's values scatter about the glass's.", "atoms_in_the_cell": {"N": 38, "O": 19, "Si": 32, "Sr": 12}, "structure": {"method": "A learned potential's quench, last relaxed in r²SCAN+rVV10 by our DFT code.", "cubic_cell_side_angstrom": 11.059, "positions_angstrom": {"N": [[2.22, 2.48, 7.72], [3.96, 9.95, 8.61], [9.65, 6.43, 4.41], [10.74, 10.07, 9.82], [4.45, 1.05, 6.9], [4.32, 10.64, 4.67], [3.87, 4.99, 8.9], [3.52, 2.41, 5.02], [1.25, 6.28, 6.35], [5.37, 8.13, 3.71], [1.95, 0.48, 9.46], [10.62, 3.69, 3.7], [6.22, 0.27, 0.42], [9.12, 1.39, 4.54], [4.47, 1.48, 9.59], [4.16, 4.8, 1.12], [2.63, 8.85, 6.24], [0.89, 4.57, 8.61], [10.55, 3.07, 6.56], [8.58, 0.7, 10.03], [0.77, 6.11, 2.55], [5.66, 9.0, 6.51], [10.76, 1.91, 9.01], [4.62, 7.11, 10.56], [6.31, 1.7, 4.66], [11.0, 7.72, 0.24], [7.96, 8.5, 7.64], [1.75, 0.42, 5.79], [3.54, 10.61, 0.41], [10.95, 8.74, 5.9], [6.45, 10.85, 8.59], [9.37, 5.29, 1.84], [1.95, 5.78, 10.87], [8.45, 4.15, 5.56], [2.45, 3.18, 10.41], [6.95, 6.62, 5.65], [7.1, 5.71, 3.37], [0.43, 7.57, 8.39]], "O": [[7.88, 11.05, 6.45], [8.4, 3.12, 8.25], [7.26, 6.04, 0.52], [2.02, 9.62, 3.67], [6.2, 6.55, 8.31], [10.21, 8.88, 3.33], [4.55, 5.69, 4.55], [9.69, 5.49, 7.7], [2.08, 3.19, 2.0], [7.05, 10.23, 4.27], [9.39, 10.31, 1.26], [7.94, 9.4, 10.44], [0.19, 1.1, 0.52], [4.38, 2.19, 1.11], [3.9, 7.34, 7.8], [2.03, 8.87, 10.1], [2.74, 7.4, 1.44], [8.93, 3.21, 10.77], [7.05, 3.61, 1.69]], "Si": [[0.48, 8.47, 9.86], [0.31, 5.94, 7.73], [10.29, 7.99, 4.62], [3.98, 8.87, 7.31], [2.6, 10.19, 5.06], [3.54, 6.23, 0.46], [1.12, 6.73, 1.03], [8.14, 5.69, 4.81], [4.82, 1.22, 5.2], [7.61, 0.68, 4.93], [2.34, 4.72, 9.6], [9.12, 2.26, 9.52], [6.74, 7.53, 7.03], [7.09, 10.89, 10.14], [4.64, 0.82, 0.21], [4.62, 6.51, 9.02], [0.4, 0.66, 10.04], [2.92, 10.19, 9.96], [7.72, 5.1, 1.79], [2.84, 1.56, 6.4], [1.13, 7.95, 6.71], [9.65, 2.99, 4.88], [2.82, 1.95, 9.3], [0.56, 2.98, 7.91], [5.87, 6.6, 4.25], [4.87, 0.35, 8.35], [3.22, 3.41, 0.93], [9.32, 10.34, 10.73], [10.45, 5.32, 3.14], [7.11, 9.91, 7.34], [9.18, 4.01, 7.09], [5.6, 9.5, 4.65]], "Sr": [[0.78, 9.88, 1.7], [10.43, 0.02, 6.65], [5.22, 3.62, 3.3], [8.33, 1.56, 1.74], [0.06, 3.71, 0.65], [3.34, 4.74, 6.46], [2.63, 7.16, 3.91], [5.06, 8.88, 1.23], [1.34, 1.89, 3.66], [8.51, 6.96, 9.59], [6.02, 4.03, 10.56], [8.76, 7.9, 1.83]]}}, "density": {"method": "The volume that VASP's r²SCAN+rVV10 gave after the learned potential's quench.", "known_error": "It was 4% from the measured density (root mean square) in 45 oxide glasses and dense films.", "g_per_cm3": 3.42}, "thermal_conductivity": {"method": "Calculated by the harmonic theory of Allen and Feldman, in r²SCAN+rVV10 without spin, by our plane-wave PAW DFT code. That relaxed the cell's atoms again at its volume, to 0.003 eV/Å, and found its force constants by perturbation theory, at 500 eV and Γ. They were interpolated to 4×4×4 wavevectors, with the long-ranged forces of the Born charges. A mode's diffusivity sums its couplings to the others by the heat flux, and we gave that sum's delta function a Gaussian's standard deviation of 1.5 meV, which is four spacings of the lower half of the modes. The modes have Bose–Einstein statistics, and the structure is frozen at every temperature. Anharmonicity, the long free paths of sound waves, any electrons' heat and a film's interfaces are left out.", "known_error": "It usually reads low, and it failed its check on films. For about 55 bulk oxide glasses at room temperature, it gave a median 0.8 of the measured value, and 0.65 to 1.1 for eight in ten. About a quarter of those were measured as diffusivities, which we multiplied by our own heat capacities. For 19 oxide and nitride films the median was 0.8 too, but that range was 0.5 to 1.6, and it predicted the changes between one laboratory's films no better than assuming none. In–Zn and In–Ga–Zn oxides read 0.45 to 0.75, and no oxide of Hf or Zr could be checked. Other temperatures are nearly unchecked, and the cold values can be much lower still, as Si₃N₄'s was at 100 K.", "at_300_k_w_per_m_k": 0.743, "along_x_y_and_z_at_300_k_w_per_m_k": [0.781, 0.877, 0.571], "by_temperature_w_per_m_k": {"100 K": 0.347, "150 K": 0.495, "200 K": 0.602, "250 K": 0.682, "300 K": 0.743, "400 K": 0.826, "500 K": 0.878, "600 K": 0.911}}, "dielectric_response": {"method": "Perturbation theory in r²SCAN+rVV10 by our DFT code, on a shifted 2×2×2 mesh, with the ions' part from the harmonic modes at Γ. One soft mode can dominate that part in a cell.", "known_error": "These weren't themselves checked against measurements. In 356 oxide cells both constants were a median 2% above those of a method in VASP, whose static constant erred by about 25% against measured oxides. That one was 1.6 to 1.8 times too high for five of nine films with much La or Zr, and only 0.4 to 0.6 of the four highest measured constants, those of Nb₂O₅, SrTa₂O₆, LaLuO₃ and a bismuth borate.", "electronic_dielectric_constant": 3.49, "static_dielectric_constant": 9.73, "mean_born_charges_e": {"N": -2.33, "O": -1.98, "Si": 3.0, "Sr": 2.53}}, "run_times": ["r²SCAN+rVV10 relaxation, perturbation theory with a field and Allen–Feldman sums in our DFT code (101 atoms): 455 s on 16 vCPUs (Intel Xeon)."]}